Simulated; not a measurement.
{"formula": "Ba4SnS5", "space_group": "I4", "property": "band gap", "method": {"name": "HSE06, without phonons or spin–orbit coupling, but for the values that name the coupling", "program": "dft", "known_error": "In our tests on 150 semiconductors to which it gave 1 to 4 eV, HSE06 missed the measured gap by 0.3 eV on average, and was up to about 1 eV too narrow in ionic ones."}, "notes": ["The change that spin–orbit coupling makes to the gap is from HSE06 made self-consistent with it.", "Coordinates of k are in the reciprocal axes of the conventional cell."], "structure": {"cell": {"a": 9.921, "c": 6.36}, "sites": [["Ba", "8c", 0.1002, 0.2979, 0], ["Sn", "2a", 0, 0, 0.4881], ["S", "2a", 0, 0, 0.0888], ["S", "8c", 0.0968, 0.2942, 0.499]], "relaxed_in": "r²SCAN+rVV10", "starting_structure": "a calculated one from the Alexandria database"}, "values": {"band_gap_eV": 2.53, "gap_type": "indirect", "valence_top_at": "zone-boundary point k = (0.5, 0.5, 0.5)", "conduction_bottom_at": "zone-boundary point k = (1, 0, 0)", "least_direct_gap_eV": 2.94, "least_direct_gap_at": "zone-boundary point k = (1, 0, 0)", "band_gap_with_spin_orbit_eV": 2.53, "least_direct_gap_with_spin_orbit_eV": 2.94}, "ground_state": {"method": "r²SCAN+rVV10", "program": "dft", "energy_above_hull_meV_per_atom": 41, "band_gap_eV": 2.05, "band_gap_with_spin_orbit_eV": 2.05, "magnetic_order": "none"}, "run_times": {"this_property": ["HSE06 single point with band energies, 2 runs (10 atoms): 24 s (3×3×3 k-mesh, bands at 3 k-points) and 57 s (45 k-points, bands at 5 k-points) on 16 vCPUs.", "HSE06+SOC single point with band energies (10 atoms, 3×3×3 k-mesh, bands at 3 k-points): 3.2 min on 16 vCPUs (AMD EPYC).", "Together these used 73 vCPU-minutes."]}}